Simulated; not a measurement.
{"formula": "SrIr", "space_group": "Cmcm", "property": "optical response and colour of a metal", "method": {"name": "r²SCAN", "program": "dft", "known_error": "In our tests on 21 metals, its reflectance near 633 nm missed the measured one by 4 percentage points in the median, but by 19 to 28 in copper, TiN and AuAl₂, and in an earlier test by 38 in VN."}, "notes": ["The spectrum is that of independent particles, without local fields or spin–orbit coupling. The free electrons' damping isn't calculated, but taken as 0.1 eV. The transitions between bands are smeared by 0.1 eV, and their lifetimes, which would smooth peaks and dips, are left out.", "A reflectance is a flat surface's at normal incidence, and the colour is that of its mirror reflection in daylight. They and ε are means over polarisations. The film is free-standing and has that mean ε, and the sunlight is AM1.5G. The sphere is far smaller than the wavelength, and a value for a range is a mean over photon energy. The dip is the lowest clear local minimum from 390 to 750 nm, and its place is only rough.", "The lowest plasmon is taken as the first energy at which ε₁ rises through zero with an ε₂ under 2, or under 5 if that zero is sharp. The strongest peak of energy loss can lie far higher. Over 8 eV ε₁ often grazes zero, so the plasmon can be many eV wide, and another zero could have counted. Its energy hasn't been tested against measurement."], "caution": "The crystal's structure or ground state is in some doubt; see the notes after the results.", "values": {"unscreened_plasma_energy_of_free_electrons_eV": 3.45, "least_unscreened_plasma_energy_over_polarisations_eV": 2.77, "polarisation_of_plasmon_and_onset": "along c", "lowest_plasmon_eV": 8.83, "interband_onset_eV": null, "reflectance_percent": {"450 nm": 38, "550 nm": 40, "633 nm": 35, "650 nm": 34}, "permittivity_at_633_nm": {"ε1": 7.9, "ε2": 10}, "dip_in_reflectance": {"wavelength_nm": 650, "reflectance_percent": 34}, "interband_ε2": {"0.5 eV": 17, "0.75 eV": 12, "1 eV": 9.5, "1.25 eV": 8.6, "1.5 eV": 9.9, "2 eV": 11, "3 eV": 12, "5 eV": 6.0}, "colour_CIELAB": {"L*": 68, "a*": -3, "b*": 1, "C*": 3}, "sunlight_absorbed_by_an_opaque_piece_percent": 59, "daylight_through_a_10_nm_film_percent": 32, "width_of_hyperbolic_range_eV": 0.0, "absorption_of_a_small_sphere_in_water_um2_per_um3": {"400 to 700 nm": 13, "700 to 1350 nm": 9.1}, "mean_interband_ε2_from_800_to_2500_nm": 11}, "structure": {"cell": {"a": 4.799, "b": 10.291, "c": 4.523}, "sites": [["Sr", "4c", 0, 0.1462, 0.25], ["Ir", "4c", 0, 0.4618, 0.25]], "relaxed_in": "r²SCAN", "starting_structure": "a calculated one, made by putting other elements into a structure from the Materials Project or the Crystallography Open Database and relaxing it with the learned potential PET-OMat"}, "ground_state": {"method": "r²SCAN", "program": "dft", "energy_above_hull_meV_per_atom": 27, "magnetic_order": "none"}, "notes_on_the_results": {"notes": ["The free electrons' plasma energy is 3.45 eV (2.8 along a, 3.1 along b and 4.3 along c). The plasmon is given for light polarised along c, where the crystal conducts best. That polarisation's ε₁ first rises through zero at 1.02 eV, but with an ε₂ of 11 that is too damped to count as a plasmon. The lowest zero that is sharp, or has little loss, is the plasmon at 8.83 eV.", "Up to 8 eV, the mean ε₂ of the transitions between bands has a local peak of 15 at 2.3 eV. For light polarised along c, the ε₂ of the transitions between bands is already over 1 at 0.3 eV, the lowest energy that is looked at, so no onset is given. A clear window, in which it stays under 1 just above the plasmon, is looked for only where the plasmon lies under 5 eV.", "At 633 nm, by axis, ε is 6.3 + 6.5i along a, 5.5 + 6.2i along b and 12 + 18i along c. Depending on the polarisation, it reflects 29% along a, 28% along b and 47% along c, a contrast of 19 points.", "The absorption of a small sphere of it in water has no strong, clear peak between 0.5 and 5 eV, but rises to 92 μm² per μm³ by 5 eV. The sphere's plasmon needs ε₁ near −3.5 and a small ε₂.", "From 2.84 eV to 5.79 eV, ε₁ is negative for one polarisation and positive for another, and that is the widest of several such stretches. But to count as hyperbolic it has to be larger in size than ε₂ in both, and no such range is 0.05 eV wide. Within that stretch it comes nearest at 3.60 eV, where ε is 5.6 + 6.9i along a, 4.5 + 8.0i along b and −12 + 13i along c.", "The remaining notes are on the crystal's structure and ground state.", "The crystal lies 27 meV per atom above another structure of this formula, one built by analogy with a form of CaIr, in space group P6_3/mmc."]}, "run_times": {"this_property": ["r²SCAN single point with independent-particle optics (4 atoms, 504 k-points, 52 empty bands, k·p interpolation between the k-points): 10 min on 4 vCPUs (AMD EPYC)."]}}